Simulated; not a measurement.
{"formula": "HgPuI3", "space_group": "P-1", "property": "magnetic ground state among collinear orders", "method": {"name": "r²SCAN+rVV10", "program": "dft", "known_error": "On compounds of Ce, Yb and the actinides in our tests, it told rightly whether a magnet has a net moment or is an antiferromagnet in 29 of 41, and gave moments to 30 of 43 that have no magnetic order."}, "notes": ["The moments are spins alone, and a site's is that within a sphere whose radius is about 0.4 of its atom's shortest bond.", "A label such as I3 counts that element's sites, in the structure's order.", "The values with spin–orbit coupling rest on a further run, with no atom moved and the spins started along c. All the others leave it out. A small change in an actinide's spin doesn't show that the coupling matters little.", "The crystal's structure is within 0.1 Å of space group C2/m.", "A partly filled 5f shell has several states in r²SCAN, and a calculation can end in one that is up to 0.1 eV per atom above the lowest, with another gap and another ranking of the magnetic orders. An order of the 5f electrons can distort a crystal far more here than it really does: in our tests it strained a cubic one by 3.5%.", "The moments on plutonium are the spins alone, without the orbital moment, which opposes the spin and is usually as large or larger. The real moments on plutonium, and their order, may be quite different, or they may vanish. With five 5f electrons plutonium's real moment is about 1 μB at most, and with six it is zero, so a larger spin here doesn't mean a larger real moment.", "r²SCAN puts the filled 5f levels of plutonium too high and the empty ones too low, so the real gap may be much wider than r²SCAN's, as it was by 1.5 to 2 eV in our tests of three dioxides."], "caution": "Some of these results are doubtful; see the notes after them.", "values": {"magnetic_order": "antiferromagnetic", "kind_of_order_is_decided_in_this_method": false, "net_moment_μB_per_formula_unit": 0.0, "site_moments_μB": {"Pu": [4.93, -4.93], "I3": [0.05, -0.05], "I1": [0.05, -0.05]}, "with_spin_orbit": {"sizes_of_spin_moments_μB": {"Pu": 4.75}}, "without_it_on_the_same_k_points": {"sizes_of_spin_moments_μB": {"Pu": 4.93}}, "list_of_orders_from_another_structure_or_filling": [{"order": "the ground state's order (spins opposed in 1/3 of the Pu–Pu pairs at 4.35 Å and all at 9.62 Å)", "energy_meV_per_magnetic_atom": -40}, {"order": "spins opposed in 2/3 of the Pu–Pu pairs at 4.35 Å and all at 9.62 Å", "energy_meV_per_magnetic_atom": -34}, {"order": "spins opposed in 2/3 of the Pu–Pu pairs at 4.35 Å and none at 9.62 Å", "energy_meV_per_magnetic_atom": -34}, {"order": "spins opposed in 1/3 of the Pu–Pu pairs at 4.35 Å and none at 9.62 Å", "energy_meV_per_magnetic_atom": -27}, {"order": "parallel spins", "energy_meV_per_magnetic_atom": 0}, {"order": "spins opposed in all of the Pu–Pu pairs at 4.35 Å and all at 9.62 Å", "energy_meV_per_magnetic_atom": 217}]}, "structure": {"cell": {"a": 7.656, "b": 7.689, "c": 9.482, "alpha": 98.02, "beta": 98.14, "gamma": 119.16}, "sites": [["Hg", "2i", 0.2068, 0.2053, 0.4988], ["Pu", "2i", 0.3316, 0.6685, 0.0003], ["I", "2i", 0.0664, 0.7145, 0.2041], ["I", "2i", 0.286, 0.933, 0.7961], ["I", "2i", 0.3795, 0.3796, 0.1761]], "relaxed_in": "r²SCAN+rVV10", "starting_structure": "a calculated one from the Alexandria database"}, "ground_state": {"method": "r²SCAN+rVV10", "program": "dft", "energy_above_hull_meV_per_atom": 109}, "notes_on_the_results": {"notes": ["By their coarse meshes of k-points, the list's energies can be several meV off.", "The crystal's relaxation began in space group R-3 with 10 atoms in the primitive cell, and didn't keep that symmetry.", "The magnetic order is undecided, since the lowest states are too close to rank with confidence. One of them has a net moment of 5.0 μB per formula unit, and the values are for another. Spins are parallel out to 4.43 Å, and opposed in half of the Pu–Pu pairs at 4.46 Å. The spins form (0 1 −1) layers 2.0 to 4.0 Å apart, two up and two down.", "This is the lowest state found from 12 collinear starts. The list's distances and energies, per Pu, are from rougher runs with fewer k-points, on the structure to which parallel spins first relaxed. With the two compared states relaxed and with the full k-points, this state lies 0.8 meV per Pu below parallel spins. The list leaves out further states, from +100 up.", "Parallel spins gain 86 meV per Pu by a distortion that changes the crystal's symmetry, to which an opposed order led, and the comparison allows for that. Much of that gain may come from another filling of the f orbitals, and not from the atoms' moves.", "The list is from before parallel spins gained 86 meV per Pu, so its differences hold much of that gain, and aren't couplings of the spins.", "The ground state's band edges weren't searched for again with spin–orbit coupling, so its gap with that may be too wide."]}}